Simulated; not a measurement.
{"material": "amorphous Ge₉Te₈₄S₇", "nominal_atomic_percent": {"Ge": 9.0, "S": 7.0, "Te": 84.0}, "how_its_cells_were_made": "A learned potential (a NEP) cooled 6 melts of about 100 atoms (starting temperature 1200 K) at 0.7 K/ps, under 0.3 GPa, and another, PET-MAD, annealed them. VASP, in r²SCAN+rVV10 without spin, then relaxed each glass's atoms and volume at 0 K. The melts were cooled under a load, which was chosen to bring six trial glasses near their measured densities. So fast a quench leaves more disorder than a real glass has, and the composition may really crystallise or unmix.", "cells": 6, "density": {"method": "The volume that VASP's r²SCAN+rVV10 gave after the learned potential's quench.", "known_error": "It was about 4% under the measured density in 32 chalcogenide glasses and films.", "g_per_cm3": 5.42}, "thermal_conductivity": {"method": "Calculated by the harmonic theory of Allen and Feldman, in r²SCAN+rVV10 without spin, by our plane-wave PAW DFT code. That relaxed each cell's atoms again at its volume, to 0.003 eV/Å, and found its force constants by perturbation theory, at 300 eV and Γ. They were interpolated to 4×4×4 wavevectors, with the long-ranged forces of the Born charges. Those forces are left out in cells 1, 2, 3 and 6, where the filled and empty levels at that k-point, which may be a defect's, lie within 0.5 eV, and the levels there are smeared by 0.05 eV. A mode's diffusivity sums its couplings to the others by the heat flux, and we gave that sum's delta function a Gaussian's standard deviation of 0.26 to 0.27 meV, which is four spacings of the lower half of the modes. The modes have Bose–Einstein statistics, and the structure is frozen at every temperature. Anharmonicity, the long free paths of sound waves, any electrons' heat and a film's interfaces are left out.", "known_error": "It usually reads low, and it failed its check on changes. For about 35 chalcogenide glasses and films at room temperature, it gave a median of about 0.75 of the measured value, and 0.6 to 1.15 for eight in ten. Most bulk selenides read about 0.7, as did Ge₂Sb₂Te₅, the best-measured film, while one laboratory's films and two Te-rich glasses mostly read high. It followed the changes among bulk Ge–Ga–Se glasses, but among like tellurides it did worse than assuming none. Other temperatures are unchecked, and many such glasses soften or crystallise below 600 K.", "numerical_tests": "In tests on about ten chalcogenide cells, another k-point moved the value at 300 K by up to 4%, and the recommended 500 eV by about 1% at most. Leaving out the Born charges' forces lowered it by 2 to 6%. VASP's force constants, with our own sum, gave 7% more in one cell. Twice the atoms moved GeSe₂'s by −1 ± 3%.", "cautions": ["Some of these results are doubtful; see the notes after them."], "at_300_k_w_per_m_k": 0.132, "its_standard_error_over_the_cells": 0.002, "by_cell_at_300_k_w_per_m_k": {"1": 0.134, "2": 0.138, "3": 0.124, "4": 0.131, "5": 0.131, "6": 0.135}, "thermal_diffusivity_at_300_k_mm2_per_s": 0.117, "by_temperature_w_per_m_k": {"100 K": 0.125, "150 K": 0.13, "200 K": 0.131, "250 K": 0.132, "300 K": 0.132, "400 K": 0.133, "500 K": 0.133, "600 K": 0.133}, "notes_on_the_results": {"cautions": ["In cell 4, some interpolated modes away from Γ are imaginary, and are left out."]}}, "minimum_thermal_conductivity": {"method": "Cahill and Pohl's formula, for comparison, with the speeds of sound from Voigt's averages of VASP's r²SCAN+rVV10 elastic constants. For those a learned potential proposed how the ions follow a strain.", "known_error": "It reads high. For about 35 chalcogenides, the value at 300 K was a median 1.3 times the measured one, and 1.1 to 2.1 for eight in ten. Such cells' Young's moduli average about 14% under the measured ones, so the speeds are probably a little low.", "longitudinal_and_transverse_speeds_km_per_s": [2.17, 1.15], "at_300_k_w_per_m_k": 0.23, "at_high_temperature_w_per_m_k": 0.23}, "thermodynamics": {"method": "Our harmonic sums over the same r²SCAN+rVV10 modes of our DFT code, at constant volume.", "known_error": "They weren't checked against measurements. They leave out anharmonicity, expansion, the glass transition and the configurational entropy.", "heat_capacity_j_per_g_k": {"100 K": 0.174, "150 K": 0.193, "200 K": 0.202, "250 K": 0.206, "300 K": 0.209, "400 K": 0.211, "500 K": 0.213, "600 K": 0.213}, "vibrational_entropy_at_300_k_j_per_k_and_mole_of_atoms": 49.3, "zero_point_energy_mev_per_atom": 19.3}, "vibrations": {"method": "Our sums over the same harmonic r²SCAN+rVV10 modes and Allen–Feldman diffusivities of our DFT code, with the cells pooled. A participation ratio is 1 where all atoms share a mode's energy equally.", "known_error": "They weren't checked against measurements. In four cells of various glasses, VASP's wavenumbers agreed within about 5 cm⁻¹ (root mean square). So small a cell describes the lowest band poorly, and overstates a localised mode's participation ratio.", "columns": ["per cent of the modes", "their mean diffusivity in mm²/s", "per cent of the conductivity at 300 K", "their mean participation ratio at Γ", "per cent of the infrared intensity at Γ, by the Born charges of cells 4 and 5"], "by_wavenumber_per_cm": {"0 to 50": [26.0, 0.255, 58.4, 0.46, 9.8], "50 to 100": [33.4, 0.114, 33.4, 0.38, 25.8], "100 to 150": [18.0, 0.037, 5.7, 0.17, 25.6], "150 to 200": [14.0, 0.02, 2.3, 0.13, 9.4], "200 to 250": [4.0, 0.002, 0.1, 0.03, 5.3], "250 to 300": [0.3, 0.0, 0.0, 0.02, 0.8], "300 to 350": [1.7, 0.002, 0.0, 0.03, 9.7], "350 to 400": [2.5, 0.002, 0.0, 0.04, 12.9], "400 to 450": [0.1, 0.0, 0.0, 0.02, 0.7]}}, "run_times": ["r²SCAN+rVV10 relaxation, perturbation theory and Allen–Feldman sums in our DFT code, 4 runs (100 atoms): 3,120 to 3,440 s each on 16 vCPUs (AMD EPYC).", "r²SCAN+rVV10 relaxation, perturbation theory with a field and Allen–Feldman sums in our DFT code, 2 runs (100 atoms): 3,238 to 3,391 s each on 16 vCPUs (AMD EPYC)."]}